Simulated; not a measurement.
{"formula": "Y4ZnC2Bi", "space_group": "P-6m2", "property": "magnetic moments under pressure", "method": {"name": "r²SCAN, from cells of slightly less and more volume with the shape and atoms relaxed, at 0 K", "program": "dft", "known_error": "In our tests of r²SCAN on three strongly magnetic metals, the net moment's fall with pressure was within 12% of the measured one in two of them, but three times too small in YFe₂, and in 29 crystals whose d ln m/d ln V was 1 or more, another meta-GGA found no magnetic order in half, and typically differed by a factor of two in the rest."}, "notes": ["The values leave out spin–orbit coupling.", "The remaining notes are on the crystal's structure and ground state.", "r²SCAN can give a metal moments that are too large, or that the real one lacks, and can choose the wrong order."], "caution": "The crystal's structure or ground state is in some doubt; see the notes after the results.", "structure": {"cell": {"a": 3.669, "c": 15.065}, "sites": [["Y", "2g", 0, 0, 0.3295], ["Y", "2h", "1/3", "2/3", 0.1529], ["Zn", "1a", 0, 0, 0], ["C", "2i", "2/3", "1/3", 0.2441], ["Bi", "1d", "1/3", "2/3", 0.5]], "relaxed_in": "r²SCAN", "starting_structure": "a calculated one from the Open Quantum Materials Database"}, "values": {"log_moment_slope_with_log_volume": 0.28, "hydrostatic_bulk_modulus_GPa": 77.1}, "ground_state": {"method": "r²SCAN", "program": "dft", "energy_above_hull_meV_per_atom": 91, "magnetic_order": "ferromagnetic", "kind_of_order_is_decided_in_this_method": false}, "notes_on_the_results": {"notes": ["With 2% less and more volume (steps of 0.02 in ln V), and the shape and atoms relaxed, in the same magnetic order, the pressure changes by +1.61 and −1.47 GPa, which is a bulk modulus of 77.1 GPa. Each 1% of volume changes a by 0.31% and c by 0.39%.", "The integral of the spin density's size, which is 0.16 μB per atom, changes by −0.52% when squeezed and by +0.59% when stretched, so d ln m/d ln V is 0.28. The net moment changes by −0.011 and +0.011 μB per formula unit.", "The remaining notes are on the crystal's structure and ground state.", "The magnetic order is undecided, since the lowest states are too close to rank with confidence."]}, "run_times": {"this_property": ["r²SCAN relaxation in a fixed cell, 5 runs (8 atoms, 784 k-points, spin-polarised): from 22 s (1 step) to 67 s (3 steps) on 16 vCPUs (Intel Xeon), summing to 3.4 min."]}}